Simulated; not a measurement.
{"formula": "Ca3Ni2O6", "space_group": "I4/mmm", "property": "Bader charges", "method": {"name": "r²SCAN+U (U = 2.4 eV on Ni), with Bader's analysis of the density", "program": "our DFT code", "known_error": "In our tests on over 100 crystals, our DFT code's and VASP's mean charges of an element differed by 0.01 e in the median, and by about 0.3 e at most, in perchlorates, where our DFT code's match a calculation with all the electrons."}, "notes": ["Sites are numbered by element in the order of the structure's list, and are given only where an element's atoms differ by 0.05 e or more.", "A Bader charge is not an oxidation state: in a salt it's usually smaller, and in an alloy it also counts how the atoms share the space.", "Our own script averages the atoms' charges, and gives any maximum of the density on a bond between two like atoms of a non-metal or metalloid to those atoms.", "Electrons between the atoms, as in an electride, count as an atom's unless the density has a maximum there.", "The remaining notes are on the crystal's structure and ground state.", "r²SCAN+U can choose the wrong magnetic order, or give one to a crystal that really has none."], "caution": "The crystal's structure or ground state is in some doubt; see the notes after the results.", "structure": {"cell": {"a": 3.702, "c": 18.864}, "sites": [["Ca", "2a", 0, 0, 0], ["Ca", "4e", 0, 0, 0.1817], ["Ni", "4e", 0, 0, 0.4014], ["O", "4e", 0, 0, 0.3008], ["O", "8g", 0, 0.5, 0.0826]], "relaxed_in": "r²SCAN+U (U = 2.4 eV on Ni)", "starting_structure": "a guess, made by putting other elements into a known structure and scaling its cell"}, "values": {"mean_charges_e": {"Ca": 1.59, "Ni": 1.36, "O": -1.25}, "charges_of_unlike_sites_e": {"O1": -1.33, "O2": -1.21}, "mean_basin_volumes_Å3": {"Ca": 11.5, "Ni": 8.5, "O": 13.0}}, "ground_state": {"method": "r²SCAN+U", "program": "our DFT code", "energy_above_hull_meV_per_atom": 98, "magnetic_order": "antiferromagnetic"}, "notes_on_the_results": {"notes": ["The remaining notes are on the crystal's structure and ground state.", "The crystal lies 98 meV per atom above another structure of this formula, one built by analogy in space group R-3c.", "The Ni ions lie on a symmetry axis and, by a rough count from the net moment, may have their d level partly filled, and no run started from a Jahn–Teller distortion that alternates from ion to ion. So r²SCAN+U could have missed a gap that needs such a distortion, or an order of the orbitals or charges.", "The crystal comes out as a metal with its U, which suits insulators: a U favours moments, and an order of charges or orbitals that would open a gap can be missed."]}, "run_times": {"this_property": ["Our DFT code, r²SCAN+U single point with Bader charges (22 atoms, 392 k-points, spin-polarised): 50 s on 16 vCPUs (AMD EPYC)."]}}